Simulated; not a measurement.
{"formula": "Ca2PtZn", "space_group": "Amm2", "property": "Bader charges", "method": {"name": "r²SCAN, with Bader's analysis of the density", "program": "our DFT code", "known_error": "In our tests on over 100 crystals, our DFT code's and VASP's mean charges of an element differed by 0.01 e in the median, and by about 0.3 e at most, in perchlorates, where our DFT code's match a calculation with all the electrons."}, "notes": ["A Bader charge is not an oxidation state: in a salt it's usually smaller, and in an alloy it also counts how the atoms share the space.", "Our own script averages the atoms' charges, and gives any maximum of the density on a bond between two like atoms of a non-metal or metalloid to those atoms.", "Electrons between the atoms, as in an electride, count as an atom's unless the density has a maximum there.", "The values leave out spin–orbit coupling."], "caution": "The crystal's structure or ground state is in some doubt; see the notes after the results.", "values": {"mean_charges_e": {"Ca": 1.35, "Pt": -1.94, "Zn": -0.76}, "mean_basin_volumes_Å3": {"Ca": 15.5, "Pt": 38.1, "Zn": 28.4}}, "structure": {"cell": {"a": 4.304, "b": 4.212, "c": 10.744}, "sites": [["Ca", "2a", 0, 0, 0], ["Ca", "2b", 0.5, 0, 0.2853], ["Pt", "2a", 0, 0, 0.7071], ["Zn", "2b", 0.5, 0, 0.5827]], "relaxed_in": "r²SCAN", "starting_structure": "a calculated one from the Alexandria database"}, "ground_state": {"method": "r²SCAN", "program": "our DFT code", "energy_above_hull_meV_per_atom": 13, "magnetic_order": "none"}, "notes_on_the_results": {"notes": ["The remaining notes are on the crystal's structure and ground state.", "The crystal lies 13 meV per atom above another structure of this formula, one from OQMD in space group P2_1/m."]}, "run_times": {"this_property": ["Our DFT code, r²SCAN single point with Bader charges (4 atoms, 2,304 k-points): 33 s on 4 vCPUs (AMD EPYC)."]}}